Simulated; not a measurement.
{"formula": "MgGa2", "space_group": "Pbam", "property": "relaxed structure and formation energy", "method": {"name": "r²SCAN", "program": "dft", "known_error": "On alloys and other crystals with few anions or none in our tests, it missed measured formation enthalpies by 0.05 eV per atom and volumes by 1.5% on average. Its competing phases and elements may have used one too. Put on one zero, their energies agreed within 0.13 meV per atom in nine of ten, but about one magnetic run in fifty ended in another state."}, "notes": ["A learned potential took the relaxation's first steps, and DFT finished it. No distortion of lower symmetry was looked for, except any that an order of spins or orbitals brings, so the crystal may be unstable against one.", "The hull is built from a list of measured and predicted phases of these elements, in the same method. Most of those were relaxed by a learned potential and then loosely by DFT, which in a few left the potential's cell as it was.", "The states at the Fermi level are averaged over about 0.1 eV.", "A label such as Mg1 counts that element's sites, in the structure's order.", "The formation energy is relative to hcp Mg and α-Ga.", "A real form can lie above another if it is made at high pressure or temperature. DFT can also misrank two forms, as r²SCAN puts rutile above anatase, and hcp Co above bcc."], "caution": "Some of these results are doubtful; see the notes after them.", "values": {"formation_energy_eV_per_atom": -0.142, "energy_above_hull_meV_per_atom": 7, "cohesive_energy_eV_per_atom": 2.61, "band_gap_eV": 0.0, "states_at_fermi_level_per_eV_per_atom": 0.26, "unenhanced_sommerfeld_coefficient_mJ_per_K2_per_mol_of_atoms": 0.61, "density_g_per_cm3": 4.91, "volume_Å3_per_atom": 18.48, "magnetic_order": "none", "dimensions_of_bonding": 3, "is_polar": false, "nearest_neighbours_Å": {"Ga–Ga": 2.54, "Mg–Ga": 2.77}, "neighbours": {"Mg1": "10 Ga at 2.77 to 3.14 Å and 3 Mg (1 at 3.39, 1 at 3.43 and 1 at 3.45 Å)", "Mg2": "11 Ga at 2.82 to 3.28 Å and 4 Mg (1 at 3.39, 1 at 3.43 and 2 at 3.50 Å)", "Ga1": "5 Ga (1 at 2.54, 2 at 2.66 and 2 at 2.68 Å) and 3 Mg (1 at 2.77, 1 at 2.82 and 1 at 2.85 Å)", "Ga2": "5 Ga (4 at 2.58 to 2.66 and 1 at 3.01 Å) and 6 Mg (2 at 3.07, 2 at 3.14 and 2 at 3.15 Å)", "Ga3": "3 Ga (1 at 2.58, 1 at 2.60 and 1 at 2.61 Å) and 6 Mg (2 at 2.79, 2 at 2.86 and 2 at 2.88 Å)", "Ga4": "5 Ga at 2.60 to 3.01 Å and 6 Mg (2 at 2.97, 2 at 3.06 and 2 at 3.28 Å)"}, "lowest_mixture_of_other_formulas": [{"formula": "Mg2Ga5", "space_group": "I4/mmm", "share_of_atoms": 0.778, "formation_energy_eV_per_atom": -0.137, "structure_is_from": "the Materials Project"}, {"formula": "MgGa", "space_group": "Cmcm", "share_of_atoms": 0.222, "formation_energy_eV_per_atom": -0.173, "structure_is_by_analogy": true}], "energy_above_that_mixture_meV_per_atom": 3}, "measured": ["Measured on MgGa2 (phase not stated): formation enthalpy -34.2 kJ/mol (referred to solid Mg and solid Ga).", "Measured on MgGa2 (phase not stated): formation enthalpy -27.72 kJ/mol (derived from measured fusion and liquid mixing enthalpies, fusion and mixing calorimetry).", "Measured on MgGa2 (phase not stated): formation enthalpy -34.2 kJ/mol, or -0.11815 eV/atom (referred to solid Mg and solid Ga).", "Measured on MgGa2 (P63/mmc): volume 19.01 Å³/atom (diffraction)."], "structure": {"cell": {"a": 6.72, "b": 16.184, "c": 4.078}, "sites": [["Mg", "4g", 0.1767, 0.0773, 0], ["Mg", "4g", 0.2001, 0.7801, 0], ["Ga", "4g", 0.0995, 0.4332, 0], ["Ga", "4h", 0.026, 0.6585, 0.5], ["Ga", "4h", 0.0937, 0.1902, 0.5], ["Ga", "4h", 0.1426, 0.9371, 0.5]], "relaxed_in": "r²SCAN", "before_relaxation": {"source": "a calculated one from the Materials Project", "space_group": "Pbam", "cell": {"a": 6.652, "b": 16.187, "c": 4.115}, "sites": [["Mg", "4g", 0.1731, 0.0781, 0], ["Mg", "4g", 0.1995, 0.7786, 0], ["Ga", "4g", 0.1021, 0.4336, 0], ["Ga", "4h", 0.0233, 0.6584, 0.5], ["Ga", "4h", 0.0946, 0.19, 0.5], ["Ga", "4h", 0.1435, 0.9374, 0.5]]}}, "notes_on_the_results": {"notes": ["The crystal lies 7 meV per atom above another structure of this formula, a measured one (COD 1523559) in space group P6_3/mmc. That structure has a formation energy of −0.149 eV per atom and 18.4 Å³ per atom, and is listed with 6 atoms in its primitive cell. On its own mesh of k-points, that structure's gap is zero in r²SCAN.", "The relaxed crystal is itself among the listed phases, one from the Materials Project, and the Materials Project or the COD lists a sample in its space group.", "No moments survive from a start with parallel spins."]}, "run_times": {"relaxation_and_ground_state": ["The learned potential PET-MAD, first guess at the structure, which DFT may not use (24 atoms): 12 s on 4 vCPUs (AMD EPYC).", "r²SCAN single point, 2 runs (24 atoms): 22 s (84 k-points, light settings) and 46 s (24 k-points, spin-polarised) on 4 vCPUs (AMD EPYC).", "r²SCAN single point, 2 runs (24 atoms): 11 s (84 k-points, spin-polarised, light settings) and 18 s (192 k-points) on 16 vCPUs (AMD EPYC).", "r²SCAN relaxation, 2 runs (24 atoms): 17 s (100 k-points, 6 steps) and 36 s (192 k-points, 5 steps) on 16 vCPUs (AMD EPYC).", "r²SCAN single point with band energies (24 atoms, 100 k-points, bands at 126 k-points): 44 s on 16 vCPUs (AMD EPYC).", "Together these used 39 vCPU-minutes."]}}